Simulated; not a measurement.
{"property": "formation energy and charge levels of a defect in a 2D semiconductor or insulator", "host": "monolayer GaS (GaSe type)", "formula": "GaS", "defect": "an interstitial of Co inside the layer", "symbol": "Co_i", "series": ["Interstitials in monolayer GaS, with what is put in changing", "Monolayers with Co as an interstitial, with the host changing"], "method": "Plane-wave PAW DFT in our DFT code, on a free-standing monolayer that repeats only in its plane, with no symmetry and no vibrations. r²SCAN+rVV10 made 89 rough relaxations in a cell of 48 sites at one k-point, from different sites, remade bonds, random moves and net spins, and from the lowest neutral shapes among 120 relaxations in a learned potential. The search had no starts from the learned potential PET-MAD. In 3,051 other cases its starts gave a neutral form over 0.1 eV (4% of a typical gap) below the other first starts' in 1.0%, and such a form of another defect in 2.4%. That test covered only neutral states. r²SCAN+rVV10 relaxed the lowest few at each charge in the main cell of 144 sites at Γ, and HSE06, which has no dispersion here, relaxed the lowest few of those, and each charge's shape at the next. r²SCAN+rVV10 also tried HSE06's lowest. rev-vdW-DF2 relaxed only r²SCAN+rVV10's lowest, or failing that HSE06's. Each of these three functionals has its own lattice, which is held. Forces were brought under 0.025 eV/Å. The charges from −2 to +2 were tried. The screened hybrid is a single point on HSE06's structure. It is r²SCAN with a share of exact exchange that follows the sheet's calculated screening, from 15% at short range to 100% at long range. Spin–orbit coupling is only in the values that name it, which are single points with any moment along the normal. Each listed charge's lowest state in the main cell was tested by our DFT code's search for lower electronic states. A charged cell is corrected to a lone defect by our own form of the dielectric-slab correction (after Komsa and others, Phys. Rev. X 4, 031044), with r²SCAN+rVV10's static polarisabilities and the far atoms' potentials.", "lab_check_and_known_error": "This kind missed its lab check for levels, sites and ionisation energies, and passed it for the type of doping. The levels were measured by tunnelling in Mo and W dichalcogenides on substrates, while these sheets are free, and are themselves uncertain by 0.1 to 0.35 eV. With spin–orbit shifts added, HSE06's one-electron levels missed 21 measured depths by 0.30 eV on average (14% of the gap, against a mark of 10%), mostly by being shallower, and ordered 87% of clearly different pairs rightly. Its charge transition levels missed 12 by 0.29 eV (15%), the screened hybrid's by 0.27 (14%), and both ordered only 55% rightly. HSE06 had the measured type of doping in 24 of 26 cases, and the site, shape or spin in 10 of 14, some of them measured on thicker crystals, and two hosts' ionisation energies missed by 3% on average. Before doubtful measurements were set aside those were 25 of 29, 10 of 15 and, for three hosts, 6%. No formation energy was checked against a measurement. In r²SCAN+rVV10, and mostly in Mo and W dichalcogenides, a cell about twice as large moved formation energies and levels by 0.02 eV on average (under 1% of the mean energy or gap), though a shallow carrier's can move by 0.2. In that functional VASP repeated 49 formation energies to 0.02 eV on average (0.7% of their mean size), and 99 levels to under 0.01 eV (0.3% of the gap). In 59 cases from across this kind, a search with three times the starts found an HSE06 state that was over 0.1 eV lower (4% of a typical gap) at 10 of 195 charges, by up to 0.85 eV, though at none in a Mo or W dichalcogenide.", "definitions": "A defect counts as named while its guests stay near their sites and no other atom leaves its own by most of a bond. Other defects of the same atoms, such as swaps, weren't searched in full. Charge transition levels are thermodynamic, between the lowest shapes and spins found at each charge, and include the weakly screened energy of charging a sheet in vacuum. Of the band gaps, only the screened hybrid's and G₀W₀'s have that energy too, so a level just beyond another method's edge (a negative depth) can be inside a free sheet's gap. The screened hybrid's depths can be a few tenths of an eV too large, as its gap is mostly wider than G₀W₀'s and lacks spin–orbit coupling. A substrate or a dielectric would narrow the gap, and make donors and acceptors shallower. A carrier spreads over the cell if its mean weight on the outer half of the atoms is over 60% of that on all. A charge that is only such a carrier isn't counted, and a method that doesn't hold a charge has no value for its levels. A defect that is positive at mid-gap acts as a donor, and one that is negative as an acceptor, while a neutral one may still be a deep trap. There two charges are given where a level lies within 0.1 eV, and a neutral defect's spread carrier counts as given up. The screening length is 2π times the in-plane polarisability. One-electron levels are Kohn–Sham eigenvalues above that method's valence band, aligned by the far atoms with no charge correction. They're among the ten bands on either side of the last filled one, less those that spread over the cell. Without spin or spin–orbit coupling each holds two electrons. HSE06's solid reservoirs have r²SCAN+rVV10's cells, which are scaled to its own minimum unless they hold layers, chains or molecules. In a limit that is rich in one of the host's elements, the monolayer sets the other's, and no further compound is considered. A method in which the monolayer is unstable against its elements has no such limits. Heights count from the bent sheet, and nearest atoms are in Å from the defect's middle, with z along the normal. Moments are Hirshfeld's. A small v is a vacancy.", "notes": ["The functionals differ over magnetic metals, and HSE06 suits them least, so formation energies from metallic Co are less sure, though the levels don't rest on that. In HSE06, r²SCAN+rVV10 and rev-vdW-DF2 that metal has 2.0, 1.7 and 1.6 μB, and a cohesion of 3.2, 4.9 and 5.2 eV an atom.", "In r²SCAN+rVV10 the level to the charge -2 lies well inside the conduction band, and isn't listed."], "host_values": {"lattice_constants_Å": {"HSE06": [3.598], "r²SCAN+rVV10": [3.577], "rev-vdW-DF2": [3.61]}, "bonds_in_HSE06_Å": {"Ga–S": [2.33], "Ga–Ga": [2.46]}, "band_gap_eV": {"HSE06": 3.24, "screened hybrid": 4.29, "r²SCAN+rVV10": 2.81, "rev-vdW-DF2": 2.43, "r²SCAN+rVV10 with spin–orbit coupling": 2.8, "G₀W₀ from r²SCAN, on HSE06's structure": 4.25}, "valence_band_from_the_vacuum_eV": {"HSE06": -6.78, "screened hybrid": -7.34, "r²SCAN+rVV10": -6.49, "rev-vdW-DF2": -6.45, "r²SCAN+rVV10 with spin–orbit coupling": -6.49}, "static_screening_length_in_r²SCAN+rVV10_Å": 32.8, "carriers_trapped_by_the_perfect_sheet": {"about": "In the same cells and methods, the sheet with no defect was searched for a pair of holes or of electrons that traps itself, from joined atoms and broken bonds, and in HSE06 for a single carrier, from a few distortions. A positive depth means that they are lower trapped than in the band, and a negative one that the state is metastable. No barrier to trapping was calculated, and none of this was checked against a measurement.", "states": [{"carriers": "two electrons", "structure_in_HSE06": "Of the host's atoms, these have drawn together: Ga–Ga from 4.36 to 2.71 Å. Of the host's atoms, these have drawn apart: Ga–S from 2.33 to 3.26 Å and Ga–S from 2.33 to 3.27 Å.", "transition": "(0/-2)", "below_the_conduction_band_eV": {"HSE06": -0.64, "screened hybrid": -0.13, "r²SCAN+rVV10": -0.77}}, {"carriers": "a hole", "structure_in_HSE06": "No bond is made or broken. The largest moment is 0.12 μB, on Ga.", "transition": "(+1/0)", "above_the_valence_band_eV": {"HSE06": -0.27, "screened hybrid": 0.25}}, {"carriers": "two holes", "structure_in_HSE06": "Of the host's atoms, these have drawn apart: Ga–Ga from 2.46 to 4.32 Å.", "transition": "(+2/0)", "above_the_valence_band_eV": {"HSE06": -0.43, "screened hybrid": 0.01, "r²SCAN+rVV10": -0.83}}]}, "formation_energy_eV_per_formula_unit": {"HSE06": -1.55, "r²SCAN+rVV10": -1.46, "rev-vdW-DF2": -1.28}}, "formation_energy_when_neutral_eV": {"from hcp Co": {"HSE06": 1.23, "r²SCAN+rVV10": 1.46, "rev-vdW-DF2": 1.42}}, "energy_released_as_the_free_neutral_atom_joins_the_sheet_eV": {"HSE06": 2.01, "r²SCAN+rVV10": 3.44, "rev-vdW-DF2": 3.75}, "charge_with_the_Fermi_level_at_mid_gap": {"HSE06": "0", "screened hybrid": "0", "r²SCAN+rVV10": "0", "rev-vdW-DF2": "0"}, "charges_stable_within_the_gap": {"HSE06": [1, 0, -1], "screened hybrid": [1, 0, -1]}, "charge_transition_levels": [{"transition": "(+2/+1)", "from_the_vacuum_eV": {"HSE06": -7.54, "screened hybrid": -7.63, "r²SCAN+rVV10": -7.4, "rev-vdW-DF2": -7.17, "r²SCAN+rVV10 with spin–orbit coupling": -7.4}, "above_the_valence_band_eV": {"HSE06": -0.76, "screened hybrid": -0.29, "r²SCAN+rVV10": -0.91, "rev-vdW-DF2": -0.73, "r²SCAN+rVV10 with spin–orbit coupling": -0.91}, "below_the_conduction_band_eV": {"HSE06": 4.0, "screened hybrid": 4.58, "r²SCAN+rVV10": 3.72, "rev-vdW-DF2": 3.15, "r²SCAN+rVV10 with spin–orbit coupling": 3.71}, "notes_on_the_results": {"caution": ["In HSE06 and the screened hybrid the perfect sheet's own level for trapped holes is deeper than this one or within 0.2 eV of it, so in this step the defect holds them little better, if at all."]}}, {"transition": "(+1/0)", "from_the_vacuum_eV": {"HSE06": -5.45, "screened hybrid": -5.47, "r²SCAN+rVV10": -5.8, "rev-vdW-DF2": -6.22, "r²SCAN+rVV10 with spin–orbit coupling": -5.8}, "above_the_valence_band_eV": {"HSE06": 1.32, "screened hybrid": 1.86, "r²SCAN+rVV10": 0.7, "rev-vdW-DF2": 0.22, "r²SCAN+rVV10 with spin–orbit coupling": 0.69}, "below_the_conduction_band_eV": {"HSE06": 1.92, "screened hybrid": 2.43, "r²SCAN+rVV10": 2.11, "rev-vdW-DF2": 2.21, "r²SCAN+rVV10 with spin–orbit coupling": 2.11}}, {"transition": "(0/-1)", "from_the_vacuum_eV": {"HSE06": -3.77, "screened hybrid": -3.84, "r²SCAN+rVV10": -4.23, "rev-vdW-DF2": -4.71, "r²SCAN+rVV10 with spin–orbit coupling": -4.23}, "above_the_valence_band_eV": {"HSE06": 3.0, "screened hybrid": 3.49, "r²SCAN+rVV10": 2.26, "rev-vdW-DF2": 1.73, "r²SCAN+rVV10 with spin–orbit coupling": 2.26}, "below_the_conduction_band_eV": {"HSE06": 0.23, "screened hybrid": 0.8, "r²SCAN+rVV10": 0.55, "rev-vdW-DF2": 0.7, "r²SCAN+rVV10 with spin–orbit coupling": 0.55}}], "agreement_of_the_methods": "HSE06, r²SCAN+rVV10 and rev-vdW-DF2 agree on the sign of the formation energy from the elements, and span 0.23 eV, or 16% of the largest. HSE06, screened hybrid, r²SCAN+rVV10 and rev-vdW-DF2 agree on its charge at mid-gap. From the vacuum, the 4 functionals' (+2/+1) levels span 0.46 eV, or 14% of HSE06's gap. From the vacuum, the 4 functionals' (+1/0) levels span 0.77 eV, or 24% of HSE06's gap. From the vacuum, the 4 functionals' (0/-1) levels span 0.94 eV, or 29% of HSE06's gap.", "states": [{"charge": 2, "method": "HSE06", "net_spin_μB": 1, "structure": "One Co lies in the sheet's middle plane, in line with a site of S along the normal, with 2 S at 2.29 Å and 6 Ga at 2.54 (×4) and 2.58 (×2) Å.", "largest_moments_μB": ["Co 1.30", "S -0.08", "S -0.08"], "Bader_charges_e": ["Co +0.20"], "one_electron_levels_in_the_gap_eV": {"HSE06": ["0.75: up, empty, 42% on S, 36% on Ga, 22% on Co", "2.96: up, empty, 54% on Ga, 37% on S, 9% on Co", "3.02: up, empty, 57% on Ga, 38% on S, 5% on Co", "3.19: up, empty, 62% on Ga, 36% on S", "1.85: down, empty, 44% on Ga, 32% on Co, 24% on S", "2.03: down, empty, 57% on Co, 27% on Ga, 16% on S", "3.03: down, empty, 57% on Ga, 38% on S, 5% on Co", "3.12: down, empty, 57% on Ga, 37% on S, 6% on Co", "3.20 (×2): down, empty, 54% on Ga, 44% on S"], "r²SCAN+rVV10 with spin–orbit coupling": ["0.31: empty", "0.72: empty", "1.06: empty", "2.50: empty", "2.57 (×2): empty", "2.63 (×2): empty"]}, "charge_correction_eV": 3.14, "nearest_atoms": ["Co 0.00 0.00 0.00", "S 0.06 0.03 2.29", "S 0.06 0.03 -2.29", "Ga -1.81 1.16 1.34", "Ga 0.11 -2.15 -1.34", "Ga -1.81 1.16 -1.35", "Ga 0.11 -2.15 1.35", "Ga 1.93 1.10 -1.31", "Ga 1.93 1.10 1.32"], "next_states_found": [{"higher_by_eV": {"HSE06": 0.14}, "net_spin_μB": 3, "structure": "One Co lies 0.08 Å from the sheet's middle plane, in line with a site of S along the normal, with 2 S at 2.21 and 2.35 Å and 6 Ga at 2.58 (×3) and 2.63 (×3) Å."}]}, {"charge": 1, "method": "HSE06", "net_spin_μB": 2, "structure": "One Co lies in the sheet's middle plane, in line with a site of S along the normal, with 2 S at 2.47 Å and 6 Ga at 2.48 (×4) and 2.53 (×2) Å.", "largest_moments_μB": ["Co 1.76"], "Bader_charges_e": ["Co +0.15"], "one_electron_levels_in_the_gap_eV": {"HSE06": ["0.05: up, filled, 58% on S, 30% on Ga, 12% on Co", "3.05: up, empty, 54% on Ga, 39% on S, 7% on Co", "3.11: up, empty, 57% on Ga, 39% on S, 5% on Co", "2.46: down, empty, 47% on Co, 33% on Ga, 20% on S", "2.73: down, empty, 53% on Ga, 28% on S, 19% on Co"], "r²SCAN+rVV10 with spin–orbit coupling": ["0.13: filled", "1.24: empty", "1.93: empty", "2.57: empty", "2.67 (×2): empty"]}, "charge_correction_eV": 0.79, "nearest_atoms": ["Co 0.00 0.00 0.00", "S 0.08 0.05 -2.47", "S 0.07 0.05 2.47", "Ga 0.12 -2.07 1.34", "Ga 0.12 -2.08 -1.34", "Ga -1.74 1.15 1.34", "Ga -1.74 1.15 -1.34", "Ga 1.87 1.09 -1.31", "Ga 1.87 1.09 1.31"], "next_states_found": [{"higher_by_eV": {"HSE06": 0.6}, "net_spin_μB": 0, "structure": "One Co lies in the sheet's middle plane, in line with a site of S along the normal, with 2 S at 2.33 Å and 6 Ga at 2.47 Å."}]}, {"charge": 0, "method": "HSE06", "net_spin_μB": 1, "structure": "One Co lies in the sheet's middle plane, in line with a site of S along the normal, with 6 Ga at 2.40 Å and 2 S at 2.56 Å.", "largest_moments_μB": ["Co 1.06"], "Bader_charges_e": ["Co -0.24"], "one_electron_levels_in_the_gap_eV": {"HSE06": ["0.06 (×2): up, filled, 54% on S, 31% on Ga, 15% on Co", "0.33: up, filled, 51% on S, 26% on Ga, 23% on Co", "0.63 (×2): down, filled, 63% on Co, 19% on Ga, 18% on S", "3.14: down, empty, 58% on Ga, 35% on S, 7% on Co"], "r²SCAN+rVV10 with spin–orbit coupling": ["0.05: filled", "0.10: filled", "0.22: filled", "0.27: filled", "0.58: filled", "0.84: filled", "0.91: filled", "2.40: empty"]}, "nearest_atoms": ["Co 0.00 0.00 0.00", "Ga 1.74 1.01 1.30", "Ga 1.74 1.01 -1.31", "Ga 0.00 -2.01 1.30", "Ga -1.74 1.01 1.31", "Ga -1.74 1.01 -1.31", "Ga 0.00 -2.01 -1.31", "S 0.00 0.00 2.56", "S 0.00 0.00 -2.56"]}, {"charge": -1, "method": "HSE06", "net_spin_μB": 0, "structure": "One Co lies 0.31 Å from the sheet's middle plane, in line with a site of S along the normal, with 6 Ga at 2.27 (×3) and 2.38 (×3) Å and 1 S at 2.39 Å.", "Bader_charges_e": ["Co -0.57"], "one_electron_levels_in_the_gap_eV": {"HSE06": ["0.06 (×2): filled, 61% on S, 34% on Ga, 5% on Co", "0.12 (×2): filled, 57% on Co, 29% on S, 14% on Ga", "0.72: filled, 47% on Co, 36% on S, 17% on Ga", "0.79 (×2): filled, 50% on Co, 26% on S, 23% on Ga"], "r²SCAN+rVV10 with spin–orbit coupling": ["0.07 (×4): filled", "0.29 (×2): filled", "0.33 (×2): filled", "0.81 (×2): filled", "1.00 (×2): filled", "1.06 (×2): filled"]}, "charge_correction_eV": 0.8, "nearest_atoms": ["Co 0.00 0.00 0.29", "Ga 0.00 -1.99 1.38", "Ga -1.73 1.00 1.37", "Ga 1.73 1.00 1.38", "Ga 0.00 -1.69 -1.39", "Ga 1.47 0.85 -1.39", "Ga -1.46 0.85 -1.39", "S 0.00 0.00 2.68", "S 0.00 0.00 -3.08"], "next_states_found": [{"higher_by_eV": {"HSE06": 0.29}, "net_spin_μB": 0, "structure": "One Co lies in the sheet's middle plane, in line with a site of S along the normal, with 2 S at 2.28 Å and 6 Ga at 2.46 Å."}]}], "lowest_neutral_shapes_of_the_search": [{"method": "r²SCAN+rVV10, roughly, in the small cell", "above_the_lowest_eV": 0.0, "net_spin_μB": 1, "structure": "One Co lies in the sheet's middle plane, in line with a site of S along the normal, with 6 Ga at 2.39 Å and 2 S at 2.52 Å."}, {"method": "r²SCAN+rVV10, roughly, in the small cell", "above_the_lowest_eV": 0.56, "net_spin_μB": 1, "structure": "One Co lies 0.30 Å from the sheet's middle plane, in line with a site of S along the normal, with 6 Ga at 2.31 (×2), 2.36, 2.41 (×2) and 2.49 Å and 1 S at 2.39 Å."}, {"method": "r²SCAN+rVV10, roughly, in the small cell", "above_the_lowest_eV": 1.37, "net_spin_μB": 3, "structure": "One Co lies in the sheet's middle plane, in line with a site of S along the normal, with 6 Ga at 2.43, 2.46 (×3) and 2.49 (×2) Å and 2 S at 2.52 and 2.57 Å."}, {"method": "r²SCAN+rVV10, roughly, in the small cell", "above_the_lowest_eV": 1.38, "net_spin_μB": 1, "structure": "One Co lies in the sheet's middle plane, in a hollow, with 6 Ga at 2.38 (×4) and 2.43 (×2) Å and 2 S at 2.69 Å."}], "run_times": ["r²SCAN+rVV10 single point in our DFT code (48 atoms): 14 s on 4 vCPUs (AMD EPYC).", "r²SCAN+rVV10 rough relaxations of the search, up to eight in turn, in our DFT code, 18 runs (49 atoms): 114 to 1,527 s each on 4 vCPUs (AMD EPYC 9755).", "relaxations with a learned potential, and not DFT (49 atoms): 6 s on one shared H100.", "r²SCAN+rVV10 single point in our DFT code, 6 runs (144 to 145 atoms): 40 to 337 s each on 16 vCPUs (AMD EPYC, AMD EPYC 9755).", "r²SCAN+rVV10 relaxation in our DFT code, 11 runs (145 atoms): 109 to 526 s each on 16 vCPUs (AMD EPYC 9755, Intel Xeon 6975P-C).", "HSE06 single point in our DFT code (144 atoms): 14 s on one H200.", "HSE06 relaxation in our DFT code, 14 runs (145 atoms): 13 to 44 s each on one H100.", "HSE06 search for a lower electronic state in our DFT code, 4 runs (145 atoms): 47 to 75 s each on one H100.", "r²SCAN+rVV10 search for a lower electronic state in our DFT code, 3 runs (145 atoms): 713 to 1,357 s each on 16 vCPUs (AMD EPYC 9755, Intel Xeon 6975P-C).", "screened hybrid single point in our DFT code (144 atoms): 36 s on one H200.", "screened hybrid single point with a search for a lower electronic state in our DFT code, 4 runs (145 atoms): 82 to 247 s each on one H100.", "rev-vdW-DF2 single point in our DFT code (144 atoms): 43 s on 16 vCPUs (AMD EPYC).", "rev-vdW-DF2 relaxation with a search for a lower electronic state in our DFT code, 4 runs (145 atoms): 161 to 549 s each on 16 vCPUs (AMD EPYC 9755).", "r²SCAN+rVV10 spin–orbit single point in our DFT code (144 atoms): 14 s on one H200.", "r²SCAN+rVV10 spin–orbit single point with a search for a lower electronic state in our DFT code, 4 runs (145 atoms): 25 to 75 s each on one H100.", "r²SCAN+rVV10 search for a lower electronic state in our DFT code, in which at least one calculation stopped for want of memory, 2 runs (145 atoms): 521 to 568 s each on 16 vCPUs (AMD EPYC 9755).", "r²SCAN+rVV10 search for a lower electronic state in our DFT code, 2 runs (145 atoms): 26 to 187 s each on one H100."]}